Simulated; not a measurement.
{"formula": "TiSb", "space_group": "P6_3/mmc", "property": "plasma frequency and Fermi velocity", "method": {"name": "r²SCAN", "program": "The DFT code and BoltzTraP2 26.3.1", "known_error": "In our tests on 28 metals, its plasma frequencies missed the measured ones by 13% in the median and were mostly too high, most of all in the magnets Fe and FeSn, at 1.7 and 2.6 times the measured."}, "notes": ["BoltzTraP2 interpolated the bands from 1344 irreducible k-points. The sums over the Fermi surface are at 300 K, without spin–orbit coupling. The plasma frequency is Drude's, unscreened. All electrons are taken to have one mean free path λ, which isn't calculated. Correlations that make electrons heavier are left out.", "These are the figures of the magnetic order that is given, and can change much with that order."], "caution": "Some of these results are doubtful; see the notes after them.", "values": {"plasma_frequency_eV": 2.1, "rms_fermi_velocity_1e5_m_per_s": 2.13, "resistivity_times_mean_free_path_1e-16_ohm_m2": 26.1, "lowest_plasma_frequency_eV": 1.65, "highest_plasma_frequency_eV": 2.78, "resistivity_times_mean_free_path_along_best_axis_1e-16_ohm_m2": 16.1, "resistivity_times_mean_free_path_along_worst_axis_1e-16_ohm_m2": 37.8}, "structure": {"cell": {"a": 4.053, "c": 6.194}, "sites": [["Ti", "2a", 0, 0, 0], ["Sb", "2c", "1/3", "2/3", 0.25]], "relaxed_in": "r²SCAN", "starting_structure": "a measured one from the Crystallography Open Database"}, "ground_state": {"method": "r²SCAN", "program": "dft", "energy_above_hull_meV_per_atom": 0, "magnetic_order": "antiferromagnetic", "kind_of_order_is_decided_in_this_method": false}, "notes_on_the_results": {"notes": ["The plasma frequency is 1.65 eV in the ab plane and 2.78 along c, with a root mean square of 2.10.", "The resistivity times λ is 37.8 × 10⁻¹⁶ Ω m² in the ab plane and 16.1 along c, with a harmonic mean of 26.1.", "A check of the slopes at some points suggests that the interpolation makes the plasma frequency about 4% too low.", "The remaining notes are on the crystal's structure and ground state.", "Only estimates put some other structures of this formula higher, so one may still be lower. They rest partly on a stored DFT result in the DFT code's r²SCAN+rVV10, shifted by a fit to the scale of the DFT code's r²SCAN, and partly on structures that a learned potential relaxed, and DFT didn't.", "The magnetic order is undecided, since the lowest states are too close to rank with confidence. DFT often gives a metal weak moments that the real one lacks, so this one's may not be real."]}, "run_times": {"this_property": ["r²SCAN single point with band energies, 8 runs (8 atoms, 1,408 k-points, spin-polarised): from 41 s to 1.8 min (both of those: bands at 672 k-points) on 16 vCPUs (AMD EPYC), summing to 11 min.", "BoltzTraP2, band interpolation and Boltzmann transport, 4 runs (8 atoms, 14 bands): from 5 s (84 irreducible k-points) to 11 s (1,344 irreducible k-points) on 4 vCPUs (Intel Xeon), summing to 29 s.", "Together these used 3.0 vCPU-hours."]}}